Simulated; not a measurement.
{"series": "Single impacts of Cl on a rearranged form of amorphous Si₃N₄ with F and NH, along the normal, aimed at a point 0.1 Å from the highest Si atom", "what_changes": "the impact's energy", "about": "These values are gathered from the members' own records, and the series may have further members that aren't given here. A pair of members is compared in the methods that have both. The methods disagree on it if two put it in opposite orders, each by more than any stated margin, and it's otherwise too close to tell if one is within that margin. Signs are counted likewise. A percentage is null where the mean size is within the margin. Agreement between methods doesn't show that they're right.", "quantities": [{"quantity": "the share of its energy that the projectile takes away, in %", "methods_and_checks": ["Each value is from one trajectory of a neutral atom into a slab at rest, by Born–Oppenheimer dynamics in VASP in the functional that is named. It hasn't been checked against measurements. The periodic cells are small, which can change what leaves and the damage. Such cells were tested against much larger ones with Ar, on a learned potential. Where either cell lost an atom off its top, both lost as many in about 70%. The counts of broken bonds differed by 28% of their mean. Bonds are judged by distance."], "members": [{"member": "5 eV", "note": "In r²SCAN: The Cl is reflected, and keeps 0.20 eV (4.0% of its energy). Nothing else leaves within 427 fs. No bond is left broken or new. Its own record lists a doubt.", "r²SCAN": 4.0}, {"member": "25 eV", "note": "In r²SCAN: The Cl stays, and once relaxed lies 1.1 Å above the host's top, bonded to 1 Si (2.03 Å). Nothing leaves within 350 fs. Once relaxed, atoms of the slab that have moved by over 1 Å: 2 F (the deepest began 0.7 Å beneath the host's top), of which 1 took a like atom's place. The furthest move is 3.25 Å. Bonds between its remaining atoms that are broken: 2 Si–F and 1 N–H. New ones: 1 Si–F and 1 F–H (0.98 to 1.60 Å). Still in the cell, but no longer within a bond's length of the slab: HF.", "r²SCAN": 0.0}]}, {"quantity": "the projectile's greatest depth beneath the host's highest atom, in Å", "methods_and_checks": ["Each value is from one trajectory of a neutral atom into a slab at rest, by Born–Oppenheimer dynamics in VASP in the functional that is named. It hasn't been checked against measurements."], "members": [{"member": "5 eV", "note": "Its own record lists a doubt.", "r²SCAN": -0.73}, {"member": "25 eV", "r²SCAN": -0.24}]}, {"quantity": "the greatest kinetic energy of any of the slab's atoms, in eV", "methods_and_checks": ["Each value is from one trajectory of a neutral atom into a slab at rest, by Born–Oppenheimer dynamics in VASP in the functional that is named. It hasn't been checked against measurements."], "members": [{"member": "5 eV", "note": "Its own record lists a doubt.", "r²SCAN": 2.32}, {"member": "25 eV", "r²SCAN": 12.5}]}, {"quantity": "the potential energy at the step with the greatest force on the projectile, in eV", "methods_and_checks": ["Single points in VASP on structures from one r²SCAN trajectory for each member, counted from the slab at rest and the projectile far away. All the methods share those structures, and what an impact leaves is partly chance, so their agreement doesn't make a jump between members a trend. No such energy has been checked against a measurement."], "members": [{"member": "5 eV", "note": "Its own record lists a doubt.", "r²SCAN": 1.72, "r²SCAN+rVV10": 1.62, "PBEsol": 1.45, "RPBE": 1.97}, {"member": "25 eV", "r²SCAN": 7.71, "r²SCAN+rVV10": 7.59, "PBEsol": 7.11, "RPBE": 8.0}], "agreement": {"margin": 0.2, "all methods": {"on_each_member's_sign": {"agree": 2, "disagree": 0}, "on_each_pair's_order": {"agree": 1, "disagree": 0}}, "r²SCAN+rVV10 against r²SCAN": {"on_each_member's_sign": {"agree": 2, "disagree": 0}, "on_each_pair's_order": {"agree": 1, "disagree": 0}, "mean_difference": -0.11, "mean_absolute_difference_as_percent_of_the_mean_size": 2.3, "mean_absolute_difference_in_changes_between_members_as_percent_of_their_mean_size": 0.3}, "PBEsol against r²SCAN": {"on_each_member's_sign": {"agree": 2, "disagree": 0}, "on_each_pair's_order": {"agree": 1, "disagree": 0}, "mean_difference": -0.435, "mean_absolute_difference_as_percent_of_the_mean_size": 9.2, "mean_absolute_difference_in_changes_between_members_as_percent_of_their_mean_size": 5.5}, "RPBE against r²SCAN": {"on_each_member's_sign": {"agree": 2, "disagree": 0}, "on_each_pair's_order": {"agree": 1, "disagree": 0}, "mean_difference": 0.27, "mean_absolute_difference_as_percent_of_the_mean_size": 5.7, "mean_absolute_difference_in_changes_between_members_as_percent_of_their_mean_size": 0.7}}}]}